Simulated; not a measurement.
{"formula": "BaY2Si3O10", "space_group": "P2_1/m", "property": "Seebeck coefficient against doping and temperature", "of": {"carriers": "electrons"}, "method": {"name": "Boltzmann equation at a constant relaxation time, on HSE06's bands with spin–orbit coupling, as our own script fitted them to its levels and r²SCAN's", "program": "The DFT code and BoltzTraP2 26.3.1", "known_error": "In our only tests with gaps over 1 eV in r²SCAN, on three oxides and TiCoSb, whose gaps reach 2.2 eV, it fell short of all 14 measured coefficients, typically by a third. Our checks add no k-points between the lines that a note describes, so a value can occasionally be off by several times what they show, above all where many bands cross near an edge, as in a supercell."}, "notes": ["Each mass is that of one parabolic band with as many electrons and the same conductivity or Seebeck coefficient.", "The values without an axis are for grains of all orientations side by side. In so low a symmetry the axes are the conductivity's principal ones, which are found anew at each doping and temperature.", "While one sign of carrier conducts, the coefficient depends on how the relaxation time changes with energy, and not on its length. The second set of values has scattering in proportion to the density of states, which in doped crystals missed measurements by more, nearly always falling short, and sometimes had the wrong sign.", "The highest power factor is sought among the dopings of 10¹⁷ to 10²¹ per cm³ that give the coefficient the carriers' own sign, and leave the Fermi level within 0.5 eV of the gap.", "Doping only moves the Fermi level in the static crystal's bands, which is crude at 10²¹ per cm³. Phonon drag and polarons are left out, and whether the crystal can be so doped or so heated isn't calculated.", "The remaining notes are on the crystal's structure and ground state.", "The gap in r²SCAN is typically 20 to 30% too narrow, by our tests."], "caution": "Some of these results are doubtful; see the notes after them.", "values": {"net_doping_per_cm3": [1e+18, 1e+19, 1e+20, 1e+21], "seebeck_coefficient_microvolt_per_K": {"300 K": [-393, -204, -64, null], "600 K": [-484, -289, -118, null], "900 K": [-538, -341, -159, null]}, "seebeck_coefficient_with_scattering_by_density_of_states_microvolt_per_K": {"300 K": [-347, -162, -38, null], "600 K": [-434, -241, -78, null], "900 K": [-485, -289, -110, null]}, "seebeck_coefficient_by_axis_microvolt_per_K": {"best conducting": {"300 K": [-394, -204, -65, null], "600 K": [-486, -291, -121, null], "900 K": [-543, -347, -166, null]}, "second": {"300 K": [-394, -204, -64, null], "600 K": [-484, -289, -117, null], "900 K": [-536, -339, -156, null]}, "third": {"300 K": [-392, -203, -61, null], "600 K": [-482, -287, -114, null], "900 K": [-533, -336, -152, null]}}, "conductivity_over_relaxation_time_1e18_per_ohm_m_s": {"300 K": [0.06, 0.59, 5.6, null], "600 K": [0.058, 0.57, 5.4, null], "900 K": [0.055, 0.54, 5.1, null]}, "conductivity_over_relaxation_time_by_axis_1e18_per_ohm_m_s": {"best conducting": {"300 K": [0.066, 0.66, 6.2, null], "600 K": [0.064, 0.64, 6.1, null], "900 K": [0.062, 0.61, 5.9, null]}, "second": {"300 K": [0.057, 0.57, 5.3, null], "600 K": [0.055, 0.54, 5.2, null], "900 K": [0.052, 0.51, 4.9, null]}, "third": {"300 K": [0.057, 0.56, 5.2, null], "600 K": [0.054, 0.54, 5.0, null], "900 K": [0.05, 0.5, 4.7, null]}}, "fermi_level_above_the_conduction_band_bottom_eV": {"300 K": [-0.05, 0.02, 0.16, null], "600 K": [-0.16, -0.04, 0.15, null], "900 K": [-0.29, -0.11, 0.12, null]}, "conductivity_mass_in_electron_masses": {"300 K": [0.47, 0.47, 0.5, null], "600 K": [0.49, 0.49, 0.52, null], "900 K": [0.52, 0.52, 0.55, null]}, "seebeck_mass_in_electron_masses": {"300 K": [0.46, 0.46, 0.47, null], "600 K": [0.47, 0.47, 0.47, null], "900 K": [0.47, 0.47, 0.48, null]}, "highest_power_factor_over_relaxation_time_1e10_W_per_m_K2_s": {"300 K": 2.8, "600 K": 7.6, "900 K": 13}, "doping_at_that_power_factor_per_cm3": {"300 K": 3e+19, "600 K": 8e+19, "900 K": 1e+20}, "seebeck_coefficient_at_that_power_factor_microvolt_per_K": {"300 K": -133, "600 K": -135, "900 K": -148}, "gap_of_these_bands_eV": 6.67}, "structure": {"cell": {"a": 5.414, "b": 12.2, "c": 6.867, "beta": 106.5}, "sites": [["Ba", "2e", 0.2381, 0.25, 0.4827], ["Y", "4f", 0.1581, 0.599, 0.1842], ["Si", "2e", 0.418, 0.25, 0.0119], ["Si", "4f", 0.3045, 0.5615, 0.7135], ["O", "2e", 0.1249, 0.25, 0.8656], ["O", "2e", 0.6281, 0.25, 0.8858], ["O", "4f", 0.1032, 0.5506, 0.8514], ["O", "4f", 0.1637, 0.6229, 0.5033], ["O", "4f", 0.4326, 0.0547, 0.6903], ["O", "4f", 0.4523, 0.1428, 0.1613]], "relaxed_in": "r²SCAN", "starting_structure": "a measured one from the Crystallography Open Database"}, "ground_state": {"method": "r²SCAN", "program": "dft", "energy_above_hull_meV_per_atom": 0, "magnetic_order": "none"}, "notes_on_the_results": {"notes": ["The bands are r²SCAN's, corrected by a fit to HSE06's own levels at 37 k-points. Near the edges the fit misses a point that is left out of it by about 1 meV, on average.", "The bands have a gap of 6.67 eV, against a gap of 5.64 eV in r²SCAN with spin–orbit coupling.", "The sums count the calculated bands' states within 1.2 eV of the band edges, with BoltzTraP2's limit on the Fermi function's argument (fd._FD_XMAX) set to 60. For the second set, our script finds the mean squared velocity at each energy in bins of 0.005 meV, on up to eight randomly shifted k-meshes.", "BoltzTraP2 interpolated the bands from 357 k-points that symmetry leaves distinct, and misses further points near the edges by about 1 meV. The crystal's lattice planes lie up to 12.2 Å apart, so each k-point near a band edge was put on a line of 12 across the zone, at right angles to those planes. As a check, the sums were repeated with lines of half as many, and with a Fourier series that is smoother from one line to the next, each time with other random shifts. That changes the given tables of Seebeck coefficients and conductivities by 3% or less, with a coefficient's size taken as at least 86 μV/K and at most 500.", "A null Seebeck coefficient at one doping is where the Fermi level would lie over 0.5 eV beyond the gap, which wasn't calculated."]}, "run_times": {"this_property": ["r²SCAN+SOC single point with band energies, 6 runs (32 atoms, 24 k-points): from 25 s (bands at 7 k-points) to 2.1 min (bands at 46 k-points) on 16 vCPUs (AMD EPYC), summing to 5.6 min.", "Gaussian-process model of a hybrid's correction to the bands, 3 runs: 2 s each on 4 vCPUs (Intel Xeon), summing to 6 s.", "HSE06+SOC single point with band energies, 5 runs (32 atoms, 12 k-points, bands at 6 k-points, light settings): 76 to 98 s each on 32 vCPUs (AMD EPYC), summing to 6.9 min.", "r²SCAN+SOC single point with band energies, 4 runs (32 atoms, 24 k-points): from 2.2 min to 4.7 min (both of those: bands at 60 k-points) on 16 vCPUs (Intel Xeon), summing to 14 min.", "BoltzTraP2, band interpolation and Boltzmann transport, 3 runs (32 atoms, 22 bands): from 24 s to 26 s (both of those: 357 irreducible k-points) on 4 vCPUs (AMD EPYC), summing to 75 s.", "Together these used 9.0 vCPU-hours."]}}